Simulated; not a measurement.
{"formula": "Sb6O5F8", "space_group": "P1", "property": "band gap under pressure", "method": {"name": "r²SCAN+rVV10, from cells of slightly less and more volume with the shape and atoms relaxed, at 0 K", "program": "dft", "known_error": "In our tests of r²SCAN on nine mostly stiff crystals without moments, the gap's dE/d ln V was on average 1.0 eV from the measured one and its dE/dP 7 meV per GPa, though a soft crystal's error per GPa can be many times that."}, "notes": ["The slopes leave out spin–orbit coupling, which can change them.", "The remaining notes are on the crystal's structure and ground state.", "The gap in r²SCAN+rVV10 is typically 20 to 30% too narrow, by our tests."], "caution": "Some of these results are doubtful; see the notes after them.", "values": {"gap_slope_with_pressure_meV_per_GPa": null, "gap_slope_with_log_volume_eV": null, "least_direct_gap_slope_with_log_volume_eV": null, "hydrostatic_bulk_modulus_GPa": null}, "structure": {"cell": {"a": 4.159, "b": 5.947, "c": 13.474, "alpha": 95.64, "beta": 103.94, "gamma": 92.73}, "sites": [["Sb", "1a", 0, 0, 0], ["Sb", "1a", 0.0577, 0.3535, 0.4763], ["Sb", "1a", 0.3362, 0.9469, 0.2966], ["Sb", "1a", 0.279, 0.4853, 0.7994], ["Sb", "1a", 0.6414, 0.3181, 0.1546], ["Sb", "1a", 0.6742, -0.0583, 0.6009], ["O", "1a", 0.1163, 0.2091, 0.1385], ["O", "1a", 0.3566, 0.1611, 0.4184], ["O", "1a", 0.5383, 0.0446, 0.0533], ["O", "1a", 0.7124, 0.1352, 0.2745], ["O", "1a", 1.022, 0.142, 0.5746], ["F", "1a", 0.0349, 0.7244, 0.0662], ["F", "1a", 0.4813, 0.4665, 0.5776], ["F", "1a", 0.3682, 0.7958, 0.8611], ["F", "1a", 0.3876, 0.3891, 0.9359], ["F", "1a", 0.6846, 0.7888, 0.39], ["F", "1a", 0.827, 0.5439, 0.8321], ["F", "1a", 0.7499, 0.0992, 0.7391], ["F", "1a", 1.0387, 0.747, 0.6538]], "relaxed_in": "r²SCAN+rVV10", "starting_structure": "a calculated one from the Materials Project"}, "ground_state": {"method": "r²SCAN+rVV10", "program": "dft", "energy_above_hull_meV_per_atom": 56, "band_gap_eV": 3.55, "band_gap_with_spin_orbit_eV": 3.52, "magnetic_order": "none"}, "notes_on_the_results": {"notes": ["Under pressure the cell's shape doesn't follow smoothly, so the numbers that follow may be far off, and don't count as results. With 2% less and more volume (steps of 0.02 in ln V), and the shape and atoms relaxed, the pressure changes by +0.33 and −0.28 GPa, which is a bulk modulus of 15.3 GPa. Each 1% of volume changes a by 0.06%, b by 0.72% and c by 0.14%, and the angles too. The r²SCAN+rVV10 gap changes by −7 meV when squeezed and by +3 meV when stretched, so dE/d ln V is 0.25 eV and dE/dP is −16.6 meV per GPa. The least direct gap changes by +2 meV when squeezed and by −5 meV when stretched, so its dE/d ln V is −0.16 eV and its dE/dP is 10.7 meV per GPa.", "The remaining notes are on the crystal's structure and ground state.", "The crystal's relaxation moved far from the starting structure.", "Started from a learned potential's guess instead, DFT relaxes the crystal into another form, with space group P1 and 17.78 Å³ per atom, which is 6 meV per atom lower.", "Another structure of this formula, one from the Materials Project in space group P2_1/c, lies 21 meV per atom below the crystal."]}, "run_times": {"this_property": ["r²SCAN+rVV10 relaxation in a fixed cell, 11 runs (19 atoms, 140 k-points): from 44 s (1 step) to 3.7 min (8 steps) on 16 vCPUs, summing to 26 min.", "r²SCAN+rVV10 single point with band energies, 3 runs (19 atoms, 32 k-points, bands at 74 k-points): 13 to 19 s each on 16 vCPUs, summing to 50 s.", "Together these used 7.1 vCPU-hours."]}}